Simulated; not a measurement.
{"formula": "Zn2(AsO4)(OH)", "space_group": "Pnnm", "property": "orbital make-up of the electronic states", "method": {"name": "r²SCAN, with Löwdin's projections of the states", "program": "our DFT code", "known_error": "In our tests on 61 crystals, our DFT code and VASP agreed within 0.05 eV on a centre and 1 point on a share nine times in ten, but another choice of orbitals often changes a share by 10 to 60% of itself, and typically moves a centre by 0.1 eV, or by 0.3 for an early metal's d and 0.7 for a metal's p."}, "notes": ["Our DFT code projects the states on free atoms' orbitals, made orthogonal by Löwdin's method, and our own script averages over energy, so counts and shares are approximate.", "A shell's centre is the mean energy of the middle 80% of its filled states, over all its element's atoms, and its marks are the means around their 10% and 90% points. Its count includes its share of the bonds, so a formally empty shell has one too.", "What a shell has below the lowest energy that is counted, as in the 2s bands of N, O and F, is left out, so its count can be short.", "In our tests against measurement (in arXiv:1505.05245 and arXiv:2007.11150), r²SCAN put the d states of Zn and Cd 1.6 to 3.2 eV too high.", "Energies are from the valence-band top, and states are counted down to −12 eV, or −17 for Zn 3d and As 4s. A shell may have gaps between its marks, so its centre is a mean and needn't be a level. Weight in a distant band can pull a mark far out, and the centre too.", "The shares of the highest filled and the lowest empty state are means over any states that are degenerate with them. Those within 0.3 eV can differ, since a flatter band nearby can outweigh that state.", "The remaining notes are on the crystal's structure and ground state.", "The gap in r²SCAN is typically 20 to 30% too narrow, by our tests."], "caution": "Some of these results are doubtful; see the notes after them.", "values": {"filled_shells": {"Zn 3d": {"electrons_per_atom": 9.9, "centre_eV": -4.13, "lower_mark_eV": -5.4, "upper_mark_eV": -2.1}, "H 1s": {"electrons_per_atom": 0.3, "centre_eV": -6.01, "lower_mark_eV": -6.9, "upper_mark_eV": -3.2}, "As 4s": {"electrons_per_atom": 0.5, "centre_eV": -9.14, "lower_mark_eV": -9.5, "upper_mark_eV": -6.6}, "As 4p": {"electrons_per_atom": 1.2, "centre_eV": -5.18, "lower_mark_eV": -6.6, "upper_mark_eV": -2.5}, "O 2p": {"electrons_per_atom": 5.1, "centre_eV": -3.17, "lower_mark_eV": -6.6, "upper_mark_eV": -0.8}}, "shares_within_0.3_eV_of_the_valence_band_top_percent": {"O 2p": 75, "Zn 3d": 23, "the rest": 2}, "shares_within_0.3_eV_of_the_conduction_band_bottom_percent": {"As 4s": 17, "O 2p": 11, "H 1s": 4, "As 4p": 1, "the rest": 68}, "shares_of_the_highest_filled_state_percent": {"O 2p": 77, "Zn 3d": 22, "the rest": 1}, "shares_of_the_lowest_empty_state_percent": {"As 4s": 16, "O 2p": 8, "H 1s": 4, "the rest": 71}}, "structure": {"cell": {"a": 8.304, "b": 8.513, "c": 6.056}, "sites": [["Zn", "4e", 0, 0, 0.248], ["Zn", "4g", 0.1356, 0.3654, 0], ["H", "4g", 0.2147, 0.0853, 0], ["As", "4g", 0.2494, 0.7453, 0], ["O", "4g", 0.1047, 0.6059, 0], ["O", "4g", 0.1072, 0.1288, 0], ["O", "4g", 0.4268, 0.6462, 0], ["O", "8h", 0.229, 0.8636, 0.2236]], "relaxed_in": "r²SCAN", "starting_structure": "a measured one from the Crystallography Open Database"}, "ground_state": {"method": "r²SCAN", "program": "our DFT code", "energy_above_hull_meV_per_atom": 0, "magnetic_order": "none"}, "notes_on_the_results": {"notes": ["The rest of the states lies in shells that aren't named, such as most elements' outer s, or in no orbital, as between the atoms. At the conduction-band bottom it is so large that the named shells are a poor description. Most metals' empty p shells aren't projected on, so their neighbours' counts and shares take in part of that weight."]}, "run_times": {"this_property": ["Our DFT code, r²SCAN single point with density of states (36 atoms, 36 k-points, 441-point k-mesh for the density of states): 59 s on 16 vCPUs (AMD EPYC)."]}}